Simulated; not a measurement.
{"formula": "Ba2IrIn6", "space_group": "P-3m1", "property": "electric field gradients and quadrupole couplings", "method": {"name": "r²SCAN", "program": "dft", "known_error": "These runs use's own PAW data, which differ from the ground state's."}, "notes": ["The gradients are for atoms at rest. Vzz is the tensor's principal value of largest size. A coupling is the size of eQVzz/h, for the isotope's tabulated quadrupole moment Q (Stone, IAEA, INDC(NDS)-0833, 2021).", "Spin–orbit coupling is left out, which can move the gradients at and beside Ir and In. In our tests it moved some heavy elements' by next to nothing, and Bi's in Bi₂Se₃ by over half."], "caution": "Some of these results are doubtful; see the notes after them.", "structure": {"cell": {"a": 6.939, "c": 6.087}, "sites": [["Ba", "2d", "1/3", "2/3", 0.2015], ["Ir", "1a", 0, 0, 0], ["In", "6i", 0.1645, 0.8355, 0.6964]], "relaxed_in": "r²SCAN", "starting_structure": "a calculated one from the Alexandria database"}, "values": {"sites": {"Ba": {"Vzz_1e21_V_per_m2": 0.64, "asymmetry": 0.0, "isotope": "137Ba", "quadrupole_coupling_size_MHz": 3.65, "highest_NQR_line_MHz": 1.83}, "Ir": {"Vzz_1e21_V_per_m2": -1.48, "asymmetry": 0.0, "Vzz_axis": "along c", "isotope": "191Ir", "quadrupole_coupling_size_MHz": 29.3, "highest_NQR_line_MHz": 14.6}, "In": {"Vzz_1e21_V_per_m2": -15.5, "asymmetry": 0.1, "isotope": "115In", "quadrupole_coupling_size_MHz": 290, "highest_NQR_line_MHz": 48.3}}}, "ground_state": {"method": "r²SCAN", "program": "dft", "energy_above_hull_meV_per_atom": 89, "magnetic_order": "none"}, "notes_on_the_results": {"notes": ["At Ir, a coarser mesh of k-points changes the gradient by 15%.", "By Löwdin's projections in the DFT code, Ir's d orbitals hold 8.19 electrons, and dxy + dx²−y² − (dxz + dyz)/2 − dz² is 0.00, with z along the axis of Vzz. These counts move charge from anions to cations, so they compare only between sites with like neighbours, and to about 0.03 electron. A positive imbalance makes Vzz more positive, but uneven p orbitals, which aren't counted, often outweigh it.", "The gradient at Ir is less sure than the known error says.", "At Ba and In, a coarser mesh of k-points may change the gradient by up to a quarter, or by 0.04 × 10²¹ V/m² where it is small."]}, "run_times": {"this_property": ["r²SCAN single point with electric field gradients (9 atoms, 1,944 k-points): 67 s on 4 vCPUs (Intel Xeon).", "r²SCAN single point with electric field gradients on a coarser k-mesh as a check (9 atoms, 900 k-points): 30 s on 4 vCPUs (Intel Xeon).", "r²SCAN single point (9 atoms, 384 k-points): 27 s on 4 vCPUs (AMD EPYC).", "Together these used 8.3 vCPU-minutes."]}}